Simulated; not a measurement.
{"formula": "YNiGaGe2", "space_group": "Cmmm", "property": "relaxed structure and formation energy", "method": {"name": "r²SCAN", "program": "dft", "known_error": "On alloys and other crystals with few anions or none in our tests, it missed measured formation enthalpies by 0.05 eV per atom and volumes by 1.5% on average. Its competing phases and elements may have used any of our builds. Put on one zero, their energies agreed within 0.13 meV per atom in nine of ten, but about one magnetic run in fifty ended in another state."}, "notes": ["A learned potential took the relaxation's first steps, and DFT finished it. No distortion of lower symmetry was looked for, except any that an order of spins or orbitals brings, so the crystal may be unstable against one.", "The hull is built from a list of measured and predicted phases of these elements, in the same method. Most of those were relaxed by a learned potential and then loosely by DFT, which in a few left the potential's cell as it was.", "In our tests the cohesive energies of 22 transition metals missed by 0.4 eV per atom on average, and a compound carries its elements' errors in proportion.", "The states at the Fermi level are averaged over about 0.1 eV.", "A label such as Ge1 counts that element's sites, in the structure's order.", "Our list of phases has no other structure of this formula, so none was compared."], "values": {"formation_energy_eV_per_atom": -0.605, "energy_above_hull_meV_per_atom": 20, "cohesive_energy_eV_per_atom": 4.48, "band_gap_eV": 0.0, "states_at_fermi_level_per_eV_per_atom": 0.4, "unenhanced_sommerfeld_coefficient_mJ_per_K2_per_mol_of_atoms": 0.95, "density_g_per_cm3": 6.7, "volume_Å3_per_atom": 17.98, "magnetic_order": "none", "dimensions_of_bonding": 3, "is_polar": false, "nearest_neighbours_Å": {"Ni–Ge": 2.27, "Ni–Ga": 2.39, "Y–Ge": 3.05}, "neighbours": {"Y": "8 Ge (4 at 3.05, 2 at 3.18 and 2 at 3.23 Å), 4 Ni at 3.12 Å and 2 Ga at 3.18 Å", "Ni": "3 Ge (1 at 2.27 and 2 at 2.35 Å), 2 Ga at 2.39 Å and 4 Y at 3.12 Å", "Ga": "2 Ni at 2.39 Å, 1 Ga at 2.45 Å, 4 Ge at 2.87 Å and 2 Y at 3.18 Å", "Ge1": "2 Ni at 2.35 Å, 1 Ge at 2.50 Å, 4 Ga at 2.87 Å and 2 Y at 3.18 Å", "Ge2": "1 Ni at 2.27 Å, 2 Ge at 2.53 Å and 6 Y (4 at 3.05 and 2 at 3.23 Å)"}, "lowest_mixture_of_other_formulas": [{"formula": "YNiGe3", "space_group": "Cmmm", "share_of_atoms": 0.5, "formation_energy_eV_per_atom": -0.607, "structure_is_from": "the Materials Project"}, {"formula": "Y2Ga3Ge", "space_group": "Pmm2", "share_of_atoms": 0.2, "formation_energy_eV_per_atom": -0.758, "structure_is_from": "Alexandria"}, {"formula": "Ni2Ga3", "space_group": "P-3m1", "share_of_atoms": 0.167, "formation_energy_eV_per_atom": -0.426, "structure_is_from": "the Materials Project"}, {"formula": "YNiGe2", "space_group": "Cmcm", "share_of_atoms": 0.133, "formation_energy_eV_per_atom": -0.745, "structure_is_from": "the Materials Project"}], "energy_above_that_mixture_meV_per_atom": 20}, "structure": {"cell": {"a": 4.083, "b": 21.88, "c": 4.025}, "sites": [["Y", "4i", 0, 0.1684, 0], ["Ni", "4j", 0, 0.3876, 0.5], ["Ga", "4j", 0, 0.0559, 0.5], ["Ge", "4i", 0, 0.4428, 0], ["Ge", "4j", 0, 0.284, 0.5]], "relaxed_in": "r²SCAN", "before_relaxation": {"source": "a calculated one, made by putting other elements into a structure from the Materials Project or the Crystallography Open Database and relaxing it with the learned potential PET-OMat", "space_group": "Cmmm", "cell": {"a": 4.124, "b": 22.033, "c": 4.032}, "sites": [["Y", "4i", 0, 0.17, 0], ["Ni", "4j", 0, 0.3864, 0.5], ["Ga", "4j", 0, 0.0564, 0.5], ["Ge", "4i", 0, 0.4427, 0], ["Ge", "4j", 0, 0.2827, 0.5]]}}, "notes_on_the_results": {"notes": ["The formation energy is relative to hcp Y (ferromagnetic in r²SCAN, unlike the real metal; the moments lower that metal by about 40 meV per Y atom), ferromagnetic fcc Ni, α-Ga and diamond Ge.", "No lower state came from starting with parallel or opposed spins."]}, "run_times": {"relaxation_and_ground_state": ["r²SCAN single point, 10 runs (10 atoms): from 10 s (60 k-points, spin-polarised) to 27 s (243 k-points, spin-polarised, light settings) on 4 vCPUs (AMD EPYC), summing to 2.7 min.", "r²SCAN single point, 4 runs (20 atoms, spin-polarised, light settings): from 16 s (98 k-points) to 19 s (100 k-points) on 16 vCPUs (AMD EPYC), summing to 68 s.", "r²SCAN relaxation (10 atoms, 243 k-points, 6 steps): 12 s on 16 vCPUs (AMD EPYC).", "r²SCAN single point with band energies (10 atoms, 240 k-points, bands at 212 k-points): 17 s on 16 vCPUs (AMD EPYC).", "Together these used 37 vCPU-minutes."]}}